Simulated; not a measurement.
{"formula": "V2WRu9", "space_group": "R3m", "property": "plasma frequency and Fermi velocity", "method": {"name": "r²SCAN", "program": "The DFT code and BoltzTraP2 26.3.1", "known_error": "In our tests on 28 metals, its plasma frequencies missed the measured ones by 13% in the median and were mostly too high, most of all in the magnets Fe and FeSn, at 1.7 and 2.6 times the measured."}, "notes": ["BoltzTraP2 interpolated the bands from 2784 irreducible k-points. The sums over the Fermi surface are at 300 K, without spin–orbit coupling. The plasma frequency is Drude's, unscreened. All electrons are taken to have one mean free path λ, which isn't calculated. Correlations that make electrons heavier are left out."], "values": {"plasma_frequency_eV": 4.17, "rms_fermi_velocity_1e5_m_per_s": 2.91, "resistivity_times_mean_free_path_1e-16_ohm_m2": 9.48, "lowest_plasma_frequency_eV": 4.08, "highest_plasma_frequency_eV": 4.21, "resistivity_times_mean_free_path_along_best_axis_1e-16_ohm_m2": 9.33, "resistivity_times_mean_free_path_along_worst_axis_1e-16_ohm_m2": 9.56}, "structure": {"cell": {"a": 5.416, "c": 19.374}, "sites": [["V", "3a", 0, 0, 0], ["V", "3a", 0, 0, 0.2298], ["W", "3a", 0, 0, 0.4478], ["Ru", "9b", 0.1663, 0.8337, 0.3378], ["Ru", "9b", 0.1687, 0.8313, 0.5588], ["Ru", "9b", 0.1713, 0.8287, 0.7804]], "relaxed_in": "r²SCAN", "starting_structure": "a calculated one, made by putting other elements into a structure from the Materials Project or the Crystallography Open Database and relaxing it with the learned potential PET-OMat"}, "ground_state": {"method": "r²SCAN", "program": "dft", "energy_above_hull_meV_per_atom": 67, "magnetic_order": "none"}, "notes_on_the_results": {"notes": ["The plasma frequency is 4.21 eV in the ab plane and 4.08 along c, with a root mean square of 4.17. On their own k-mesh, these sums have 1.07 states per eV and atom at the Fermi level.", "The resistivity times λ is 9.56 × 10⁻¹⁶ Ω m² in the ab plane and 9.33 along c, with a harmonic mean of 9.48."]}, "run_times": {"this_property": ["r²SCAN single point with band energies, 13 runs (12 atoms, 320 k-points): from 11 s (bands at 72 k-points) to 50 s (bands at 696 k-points) on 16 vCPUs (AMD EPYC), summing to 7.9 min.", "BoltzTraP2, band interpolation and Boltzmann transport, 5 runs (12 atoms): from 6 s (13 bands, 72 irreducible k-points) to 62 s (14 bands, 2,784 irreducible k-points) on 4 vCPUs (AMD EPYC), summing to 96 s.", "Together these used 2.2 vCPU-hours."]}}